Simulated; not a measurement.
{"formula": "AlF3", "space_group": "Cmcm", "property": "point defect", "of": {"defect": "F vacancy", "site": ["F", "8g", 0.2223, 0.7269, 0.25]}, "method": {"name": "HSE06 supercell at one k-point, with the atoms held where r²SCAN left them after a search in PBEsol, and corrected for its size", "program": "VASP 6.6.1, with our DFT code for the band gap and the permittivities, and pydefect 0.10.1 for the correction", "known_error": "Seven anion vacancies' levels were 0.5 eV from measured ones on average."}, "notes": ["The remaining notes are on the crystal's structure and ground state.", "A real form can lie above another if it is made at high pressure or temperature. DFT can also misrank two forms, as r²SCAN puts rutile above anatase, and hcp Co above bcc.", "The gap of a halide in r²SCAN is typically 25 to 35% too narrow, by our tests."], "caution": "Some of these results are doubtful; see the notes after them.", "values": {"host_band_gap_eV": 10.26, "stable_charges": [1, 0, -1], "transition_levels": [{"charges": "+1/0", "above_valence_band_eV": 7.3, "below_conduction_band_eV": 2.95}, {"charges": "0/-1", "above_valence_band_eV": 7.73, "below_conduction_band_eV": 2.52}]}, "structure": {"cell": {"a": 6.927, "b": 11.936, "c": 7.083}, "sites": [["Al", "4a", 0, 0, 0], ["Al", "8d", 0.25, 0.25, 0], ["F", "4c", 0, 0.0274, 0.25], ["F", "8f", 0, 0.2861, 0.0355], ["F", "8g", 0.2223, 0.7269, 0.25], ["F", "16h", 0.1841, 0.1051, 0.5313]], "relaxed_in": "r²SCAN", "starting_structure": "a measured one from the Crystallography Open Database"}, "ground_state": {"method": "r²SCAN", "program": "our DFT code", "energy_above_hull_meV_per_atom": 8, "magnetic_order": "none"}, "notes_on_the_results": {"notes": ["Charges from +1 to −1 were calculated, in a supercell of 72 atoms whose images lie 9.9 Å apart. There, at one mean-value k-point, away from Γ, VASP relaxed nine defect structures with PBEsol, and then, with r²SCAN, the best at each charge that the defect held. A relaxation stops, often at its first step in the second functional, once it is predicted to gain under 4 meV more in the first or 8 meV in the second, and that gain is counted. One that runs out of steps may have up to 50 meV left. The size correction (after Kumagai and Oba) uses a static permittivity of 4.1 to 4.3 by axis. Of three sites it is on the one that is lowest at a charge of +1, by 0.09 and 0.10 eV in PBEsol. Its other charges were started only there, and on another site its levels may differ. Of the four sites that F has, only three were calculated.", "VASP then ran HSE06 on three of the defect's structures and on the perfect cell, with the atoms held. Those are the states that were stable in r²SCAN or might become so, and the hybrid hasn't tested any other charge. The valence-band top is the perfect cell's highest level, moved by r²SCAN's step from its k-point to the true top, and the gap of 10.3 eV is HSE06's by our DFT code.", "As the Fermi level rises through the gap, the defect's charge goes from +1 to 0, then −1. (+1/0) lies 7.30 eV above the valence-band top and 2.95 eV below the conduction-band bottom. (0/−1) lies 7.73 eV above the valence-band top and 2.52 eV below the conduction-band bottom.", "Counting from the valence-band top, the study from r²SCAN's energies, in the same gap, has (+1/0) at 7.23 eV; (0/−1) at 7.89 eV.", "At a charge of +1, its 2 nearest Al (at first 1.80 Å away) move about 0.3 Å outwards. At a charge of 0, with one unpaired electron and 55% of the atoms' spin on two Al, its 2 nearest Al (at first 1.80 Å away) move about 0.1 Å inwards. At a charge of −1, its 2 nearest Al (at first 1.80 Å away) move about 0.45 Å inwards.", "HSE06 often makes so wide a gap too narrow, by a few tenths of an eV or, in the widest, by over 2 eV, so levels may lie further from one edge or both than is given, and one just inside the true gap may be missed.", "The remaining notes are on the crystal's structure and ground state.", "The crystal lies 8 meV per atom above another structure of this formula, a measured one (COD 1000467) in space group R-3c."]}, "run_times": {"this_property": ["Our DFT code, r²SCAN single point (24 atoms, 36 k-points): 9 s on 4 vCPUs (AMD EPYC).", "Our DFT code, HSE06 single point with band energies (24 atoms, 3×3×3 k-mesh, bands at 1 k-point): 30 s on 16 vCPUs (AMD EPYC).", "Our DFT code, r²SCAN single point with band energies (24 atoms, 84 k-points, bands at 4 k-points): 16 s on 4 vCPUs (AMD EPYC).", "Our DFT code, r²SCAN DFPT Γ-point phonons, permittivity and Born charges with their ground state (24 atoms, 36 k-points, further k-points of its own for the field's response): 34 s on 16 vCPUs (AMD EPYC).", "pydefect, finite-size charge corrections, 10 runs: 2 to 3 s each on 4 vCPUs, summing to 22 s.", "Its runs, timed or not, include those on the perfect crystal, and the semilocal search for the defect's structures."]}}